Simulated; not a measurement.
{"formula": "CdZn7Se8", "space_group": "F-43m", "property": "spin–orbit splittings at the band edges", "method": {"name": "r²SCAN with spin–orbit coupling", "program": "dft", "known_error": "In our tests on 11 semiconductors with no atom heavier than tellurium, r²SCAN's split-off energies were typically 5% under the measured ones (in Carrier and Wei, arXiv:cond-mat/0403409), while its gaps are usually too narrow, and its spin splittings have had only one test against measurement (Sakano et al., arXiv:1205.3005)."}, "notes": ["The bands, and so the gap, were made self-consistent with spin–orbit coupling, with no atom moved.", "The remaining notes are on the crystal's structure and ground state.", "The gap in r²SCAN is typically 20 to 30% too narrow, by our tests."], "structure": {"cell": {"a": 11.452}, "sites": [["Cd", "4a", 0, 0, 0], ["Zn", "4b", 0.5, 0.5, 0.5], ["Zn", "24g", 0.0007, 0.25, 0.25], ["Se", "16e", 0.3749, 0.3749, 0.3749], ["Se", "16e", 0.8692, 0.8692, 0.8692]], "relaxed_in": "r²SCAN", "starting_structure": "an ordered model of a disordered alloy, made by putting other elements into a structure from the Materials Project or the Crystallography Open Database and relaxing it with the learned potential PET-OMat"}, "values": {"r²SCAN_gap_without_the_coupling_eV": 1.68, "r²SCAN_gap_with_the_coupling_eV": 1.56, "valence_top_at": "Γ", "conduction_bottom_at": "Γ", "valence_split_off_energy_eV": 0.37, "valence_spin_splitting_meV": 0, "conduction_spin_splitting_meV": 0, "conduction_spin_splitting_coefficient_α_eV_Å": "under 0.05"}, "ground_state": {"method": "r²SCAN", "program": "dft", "energy_above_hull_meV_per_atom": 12, "magnetic_order": "none"}, "notes_on_the_results": {"notes": ["Without the coupling, the valence edge at Γ is a threefold level. With it, the edge there is fourfold, counting spins, and a twofold level lies 365 meV lower, which is the split-off energy.", "Without the coupling, the conduction edge isn't a threefold level that lies clear of the other bands, so it gets no split-off energy.", "Spins at the valence edge: the band's two branches lie within 1 meV of each other. At Γ the level is fourfold, or nearly, so no one linear coefficient describes it.", "Spins at the conduction edge: the band's two branches lie within 1 meV of each other. Near Γ they have no splitting that is linear in k, or one with a coefficient under 0.05 eV Å."]}, "run_times": {"this_property": ["r²SCAN+SOC single point with band energies (16 atoms, 3×3×3 k-mesh, with a search for the band edges over many further k-points): 48 s on 16 vCPUs (AMD EPYC)."]}}